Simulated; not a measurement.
{"formula": "TaNbMoRh", "space_group": "P4mm", "property": "relaxed structure and formation energy", "method": {"name": "r²SCAN", "program": "dft", "known_error": "On alloys and other crystals with few anions or none in our tests, it missed measured formation enthalpies by 0.05 eV per atom and volumes by 1.5% on average. Its competing phases and elements may have used any of our builds. Put on one zero, their energies agreed within 0.13 meV per atom in nine of ten, but about one magnetic run in fifty ended in another state."}, "notes": ["A learned potential took the relaxation's first steps, and DFT finished it. No distortion of lower symmetry was looked for, except any that an order of spins or orbitals brings, so the crystal may be unstable against one.", "The values with spin–orbit coupling rest on a further run, with no atom moved. All the others leave it out.", "The hull is built from a list of measured and predicted phases of these elements, in the same method. Most of those were relaxed by a learned potential and then loosely by DFT, which in a few left the potential's cell as it was.", "In our tests the cohesive energies of 22 transition metals missed by 0.4 eV per atom on average, and a compound carries its elements' errors in proportion.", "The states at the Fermi level are averaged over about 0.1 eV.", "Our list of phases has no other structure of this formula, so none was compared."], "structure": {"cell": {"a": 3.217, "c": 6.299}, "sites": [["Ta", "1a", 0, 0, 0], ["Nb", "1a", 0, 0, 0.4901], ["Mo", "1b", 0.5, 0.5, 0.2463], ["Rh", "1b", 0.5, 0.5, 0.75]], "relaxed_in": "r²SCAN", "before_relaxation": {"source": "a calculated one from the Alexandria database", "space_group": "P4mm", "cell": {"a": 3.235, "c": 6.348}, "sites": [["Ta", "1a", 0, 0, 0], ["Nb", "1a", 0, 0, 0.4885], ["Mo", "1b", 0.5, 0.5, 0.2451], ["Rh", "1b", 0.5, 0.5, 0.7502]]}}, "values": {"formation_energy_eV_per_atom": -0.322, "energy_above_hull_meV_per_atom": 33, "cohesive_energy_eV_per_atom": 6.69, "band_gap_eV": 0.0, "states_at_fermi_level_per_eV_per_atom": 0.74, "unenhanced_sommerfeld_coefficient_mJ_per_K2_per_mol_of_atoms": 1.74, "density_g_per_cm3": 12.04, "volume_Å3_per_atom": 16.29, "magnetic_order": "none", "formation_energy_with_spin_orbit_eV_per_atom": -0.325, "band_gap_with_spin_orbit_eV": 0.0, "states_at_fermi_level_with_spin_orbit_per_eV_per_atom": 0.74, "dimensions_of_bonding": 3, "is_polar": true, "nearest_neighbours_Å": {"Nb–Mo": 2.74, "Ta–Mo": 2.75, "Ta–Rh": 2.77}, "neighbours": {"Ta": "4 Mo at 2.75 Å, 4 Rh at 2.77 Å, 2 Nb at 3.09 and 3.21 Å and 4 Ta at 3.22 Å", "Nb": "4 Mo at 2.74 Å, 4 Rh at 2.80 Å, 2 Ta at 3.09 and 3.21 Å and 4 Nb at 3.22 Å", "Mo": "4 Nb at 2.74 Å, 4 Ta at 2.75 Å, 2 Rh at 3.13 and 3.17 Å and 4 Mo at 3.22 Å", "Rh": "4 Ta at 2.77 Å, 4 Nb at 2.80 Å, 2 Mo at 3.13 and 3.17 Å and 4 Rh at 3.22 Å"}, "lowest_mixture_of_other_formulas": [{"formula": "Ta3Mo2Rh", "space_group": "Cmmm", "share_of_atoms": 0.37, "formation_energy_eV_per_atom": -0.348, "structure_is_by_analogy": true}, {"formula": "Nb6Mo5Rh", "space_group": "Immm", "share_of_atoms": 0.304, "formation_energy_eV_per_atom": -0.202, "structure_is_from": "Alexandria"}, {"formula": "TaRh2", "space_group": "I4_1/amd", "share_of_atoms": 0.196, "formation_energy_eV_per_atom": -0.633, "structure_is_from": "our own calculations"}, {"formula": "Nb3Rh", "space_group": "Pm-3n", "share_of_atoms": 0.13, "formation_energy_eV_per_atom": -0.315, "structure_is_from": "the Materials Project"}], "energy_above_that_mixture_meV_per_atom": 33}, "notes_on_the_results": {"notes": ["The formation energy is relative to bcc Ta, bcc Nb, bcc Mo and fcc Rh.", "No lower state came from starting with parallel or opposed spins."]}, "run_times": {"relaxation_and_ground_state": ["The learned potential PET-MAD, first guess at the structure, which DFT may not use (4 atoms): 11 s on 4 vCPUs (AMD EPYC).", "r²SCAN single point, 10 runs: from 6 s (4 atoms, 486 k-points, light settings) to 22 s (8 atoms, 256 k-points, spin-polarised, light settings) on 4 vCPUs (AMD EPYC), summing to 2.0 min.", "r²SCAN relaxation (4 atoms, 512 k-points, 5 steps): 13 s on 4 vCPUs (AMD EPYC).", "r²SCAN relaxation (4 atoms, 3,150 k-points, 6 steps): 15 s on 16 vCPUs (AMD EPYC).", "r²SCAN single point with band energies (4 atoms, 648 k-points, bands at 306 k-points): 17 s on 4 vCPUs (AMD EPYC).", "r²SCAN single point with density of states (4 atoms, 2,250 k-points): 18 s on 4 vCPUs (AMD EPYC).", "r²SCAN+SOC single point with density of states (4 atoms, 2,250 k-points): 21 s on 16 vCPUs (AMD EPYC).", "Together these used 22 vCPU-minutes."]}}